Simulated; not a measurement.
{"formula": "YSc2Ir", "space_group": "Cmcm", "property": "orbital make-up of the electronic states", "method": {"name": "r²SCAN, with Löwdin's projections of the states", "program": "our DFT code", "known_error": "In our tests on 61 crystals, our DFT code and VASP agreed within 0.05 eV on a centre and 1 point on a share nine times in ten, but another choice of orbitals often changes a share by 10 to 60% of itself, and typically moves a centre by 0.1 eV, or by 0.3 for an early metal's d and 0.7 for a metal's p."}, "notes": ["Our DFT code projects the states on free atoms' orbitals, made orthogonal by Löwdin's method, and our own script averages over energy, so counts and shares are approximate.", "A shell's centre is the mean energy of the middle 80% of its filled states, over all its element's atoms, and its marks are the means around their 10% and 90% points. Its count includes its share of the bonds, so a formally empty shell has one too.", "Energies are from the Fermi level, and states are counted down to −12 eV, or −17 for Y 4d and Sc 3d. A shell may have gaps between its marks, so its centre is a mean and needn't be a level. Weight in a distant band can pull a mark far out, and the centre too.", "Densities of states are of both spins, and are converged to about 5%, except beside narrow peaks and in dips. Those at the Fermi level are averaged over about 0.1 eV, so beside a steep edge they take in its tail.", "The rest of the states lies in shells that aren't named, such as most elements' outer s, or in no orbital, as between the atoms. Most metals' empty p shells aren't projected on, so their neighbours' counts and shares take in part of that weight.", "The d shells of Y and Sc are wide enough to take in part of the neighbours' states, so their weight in the filled states and at the Fermi level can be too high.", "These states are calculated without spin–orbit coupling, which would split Ir 5d."], "caution": "The crystal's structure or ground state is in some doubt; see the notes after the results.", "structure": {"cell": {"a": 3.823, "b": 11.601, "c": 8.373}, "sites": [["Y", "4c", 0, 0.0625, 0.25], ["Sc", "8f", 0, 0.3518, 0.0632], ["Ir", "4c", 0, 0.7563, 0.25]], "relaxed_in": "r²SCAN", "starting_structure": "a calculated one from the Alexandria database"}, "values": {"filled_shells": {"Y 4d": {"electrons_per_atom": 2.1, "centre_eV": -1.7, "lower_mark_eV": -3.7, "upper_mark_eV": -0.2}, "Sc 3d": {"electrons_per_atom": 1.8, "centre_eV": -1.79, "lower_mark_eV": -3.6, "upper_mark_eV": -0.2}, "Ir 5d": {"electrons_per_atom": 8.1, "centre_eV": -3.03, "lower_mark_eV": -3.6, "upper_mark_eV": -2.1}}, "states_at_the_fermi_level_per_eV_per_atom": 1.15, "mean_states_per_eV_per_atom_in_ranges_from_the_fermi_level": {"−1.5 to 0 eV": 0.67, "−0.3 to 0 eV": 1.04, "0 to 0.3 eV": 1.17, "0 to 1.5 eV": 1.24}, "shares_at_the_fermi_level_percent": {"Sc 3d": 50, "Y 4d": 28, "Ir 5d": 4, "the rest": 18}, "states_at_the_fermi_level_per_eV_per_atom_of_its_element": {"Y 4d": 1.28, "Sc 3d": 1.14, "Ir 5d": 0.2}}, "ground_state": {"method": "r²SCAN", "program": "our DFT code", "energy_above_hull_meV_per_atom": 61, "magnetic_order": "ferromagnetic", "kind_of_order_is_decided_in_this_method": false}, "notes_on_the_results": {"notes": ["Within 1.5 eV of the Fermi level the density of states, per eV and atom and averaged over about 0.1 eV, is highest (1.45) at +0.80 eV. Within 1.5 eV of the Fermi level it is lowest (0.38) at −1.40 eV.", "The remaining notes are on the crystal's structure and ground state.", "The magnetic order is undecided, since a rougher run with opposed spins, which are slight within the atomic spheres, ended near or below parallel spins and wasn't followed up. DFT often gives a metal weak moments that the real one lacks, so this one's may not be real."]}, "run_times": {"this_property": ["Our DFT code, r²SCAN single point with density of states (8 atoms, 500 k-points, 2,592-point k-mesh for the density of states, spin-polarised): 57 s on 16 vCPUs (AMD EPYC)."]}}